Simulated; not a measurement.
{"formula": "K2MnCr2S6", "space_group": "C2/m", "property": "band gap and magnetic moments under pressure", "method": {"name": "r²SCAN, from cells of slightly less and more volume with the shape and atoms relaxed, at 0 K", "program": "dft", "known_error": "In our tests of r²SCAN on nine mostly stiff crystals without moments, the gap's dE/d ln V was on average 1.0 eV from the measured one and its dE/dP 7 meV per GPa, though a soft crystal's error per GPa can be many times that, and those tests say nothing of a magnet's slopes."}, "notes": ["The remaining notes are on the crystal's structure and ground state.", "r²SCAN can choose the wrong magnetic order, or give one to a crystal that really has none."], "caution": "Some of these results are doubtful; see the notes after them.", "structure": {"cell": {"a": 6.114, "b": 10.579, "c": 7.625, "beta": 105.77}, "sites": [["K", "4g", 0, 0.1681, 0], ["Mn", "2c", 0, 0, 0.5], ["Cr", "4h", 0, 0.3327, 0.5], ["S", "4i", 0.27, 0, 0.3255], ["S", "8j", 0.2239, 0.1632, 0.6745]], "relaxed_in": "r²SCAN", "starting_structure": "a calculated one from the Alexandria database"}, "values": {"gap_slope_with_pressure_meV_per_GPa": 24.2, "gap_slope_with_log_volume_eV": -1.15, "least_direct_gap_slope_with_log_volume_eV": -0.94, "log_moment_slope_with_log_volume": 0.38, "hydrostatic_bulk_modulus_GPa": 47.7}, "ground_state": {"method": "r²SCAN", "program": "dft", "energy_above_hull_meV_per_atom": 3, "band_gap_eV": 1.03, "magnetic_order": "ferromagnetic", "kind_of_order_is_decided_in_this_method": false}, "notes_on_the_results": {"notes": ["With 2% less and more volume (steps of 0.02 in ln V), and the shape and atoms relaxed, in the same magnetic order, the pressure changes by +1.00 and −0.91 GPa, which is a bulk modulus of 47.7 GPa. Each 1% of volume changes a by 0.26%, b by 0.25% and c by 0.46%, and the angles too.", "The r²SCAN gap changes by +23 meV when squeezed and by −23 meV when stretched, so dE/d ln V is −1.15 eV and dE/dP is 24.2 meV per GPa.", "The least direct gap changes by +19 meV when squeezed and by −19 meV when stretched, so its dE/d ln V is −0.94 eV and its dE/dP is 19.7 meV per GPa.", "The integral of the spin density's size, which is 0.96 μB per atom, changes by −0.75% when squeezed and by +0.78% when stretched, so d ln m/d ln V is 0.38. The net moment doesn't change.", "A slope of under 1 eV in the volume is within the method's error, so even its sign is unsure.", "The remaining notes are on the crystal's structure and ground state.", "The magnetic order is undecided, since the lowest states are too close to rank with confidence.", "The gap depends on the order: in r²SCAN and on the same k-points, another state, with opposed spins and no net moment, has a gap that is 0.08 eV wider.", "Without a U, the gap in r²SCAN of a compound with moments on an open d shell can be several times too narrow."]}, "run_times": {"this_property": ["r²SCAN relaxation in a fixed cell, 7 runs (11 atoms, 180 k-points, spin-polarised): from 14 s (1 step) to 47 s (3 steps) on 16 vCPUs (Intel Xeon), summing to 3.4 min.", "r²SCAN single point with band energies, 3 runs (11 atoms, 180 k-points, bands at 61 k-points, spin-polarised): 17 to 28 s each on 16 vCPUs (Intel Xeon), summing to 65 s.", "Together these used 71 vCPU-minutes."]}}